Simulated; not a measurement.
{"formula": "BaLaMnTe4", "space_group": "P2_1/m", "property": "band gap", "method": {"name": "HSE06, without phonons or spin–orbit coupling", "program": "dft", "known_error": "In our tests on eight chalcogenides of divalent manganese, HSE06 missed the measured gap by 0.3 eV on average, and was about 1 eV too narrow in the one oxide."}, "notes": ["Whether the gap is direct is judged in the zone of the magnetic cell, which is twice as large as the crystal's primitive cell and folds its bands.", "Spin–orbit coupling, which is left out, may narrow this gap.", "In our tests on 257 tellurides, it took 0.2 eV off the gap in the median, and up to 0.6.", "HSE06 can hold up moments and open a false gap in a compound that is really a metal, as many with one d electron or a mixed valence are.", "HSE06 with spin–orbit coupling isn't set up here for magnets.", "The remaining notes are on the crystal's structure and ground state.", "r²SCAN+rVV10 can choose the wrong magnetic order, or give one to a crystal that really has none."], "caution": "The crystal's structure or ground state is in some doubt; see the notes after the results.", "values": {"band_gap_eV": 0.76, "gap_type": "direct", "least_direct_gap_eV": 0.76, "band_gap_with_spin_orbit_eV": null}, "structure": {"cell": {"a": 7.85, "b": 6.594, "c": 9.622, "beta": 107.51}, "sites": [["Ba", "2e", 0.2447, 0.25, 0.4378], ["La", "2e", 0.2385, 0.25, 0.9376], ["Mn", "2e", 0.7565, 0.25, 0.8172], ["Te", "2e", 0.9265, 0.25, 0.0993], ["Te", "2e", 0.9298, 0.25, 0.6217], ["Te", "4f", 0.4819, 0.5091, 0.7669]], "relaxed_in": "r²SCAN+rVV10", "starting_structure": "a calculated one from the Alexandria database"}, "ground_state": {"method": "r²SCAN+rVV10", "program": "dft", "energy_above_hull_meV_per_atom": 39, "band_gap_eV": 0.47, "magnetic_order": "antiferromagnetic"}, "notes_on_the_results": {"notes": ["The remaining notes are on the crystal's structure and ground state.", "In its magnetic order, a distortion shifts atoms by up to 0.02 Å, which is averaged out in the structure that is given."]}, "run_times": {"this_property": ["HSE06 single point with band energies, 2 runs (28 atoms, 6 k-points, bands at 9 k-points, spin-polarised): 2.1 min each on 32 vCPUs (AMD EPYC).", "PBEsol+U single point, 2 runs (28 atoms, 4 k-points, spin-polarised): 22 to 23 s each on 4 vCPUs (AMD EPYC).", "PBEsol+U search for the lowest filling of the orbitals (28 atoms, 4 k-points, spin-polarised, light settings): 91 s on 4 vCPUs (AMD EPYC).", "Together these used 2.4 vCPU-hours."]}}